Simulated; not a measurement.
{"formula": "Mn4AuGeN2", "space_group": "P-6m2", "property": "plasma frequency and Fermi velocity", "method": {"name": "r²SCAN", "program": "The DFT code and BoltzTraP2 26.3.1", "known_error": "In our tests on 28 metals, its plasma frequencies missed the measured ones by 13% in the median and were mostly too high, most of all in the magnets Fe and FeSn, at 1.7 and 2.6 times the measured."}, "notes": ["BoltzTraP2 interpolated the bands from 462 irreducible k-points. The sums over the Fermi surface are at 300 K, without spin–orbit coupling, averaged over magnetic domains. The plasma frequency is Drude's, unscreened. All electrons are taken to have one mean free path λ, which isn't calculated. Correlations that make electrons heavier are left out.", "These are the figures of the magnetic order that is given, and can change much with that order.", "The remaining notes are on the crystal's structure and ground state.", "r²SCAN can give a metal moments that are too large, or that the real one lacks, and can choose the wrong order.", "r²SCAN's large moments on Mn made several metals' volumes over 5% too large in our tests."], "caution": "The crystal's structure or ground state is in some doubt; see the notes after the results.", "structure": {"cell": {"a": 2.998, "c": 12.982}, "sites": [["Mn", "2g", 0, 0, 0.3441], ["Mn", "2h", "1/3", "2/3", 0.1691], ["Au", "1a", 0, 0, 0], ["Ge", "1d", "1/3", "2/3", 0.5], ["N", "2i", "2/3", "1/3", 0.2565]], "relaxed_in": "r²SCAN", "starting_structure": "a calculated one from the Open Quantum Materials Database"}, "values": {"plasma_frequency_eV": 2.53, "rms_fermi_velocity_1e5_m_per_s": 3.29, "resistivity_times_mean_free_path_1e-16_ohm_m2": 29.5, "lowest_plasma_frequency_eV": 1.67, "highest_plasma_frequency_eV": 2.87, "resistivity_times_mean_free_path_along_best_axis_1e-16_ohm_m2": 23.2, "resistivity_times_mean_free_path_along_worst_axis_1e-16_ohm_m2": 63.5}, "ground_state": {"method": "r²SCAN", "program": "dft", "energy_above_hull_meV_per_atom": 61, "magnetic_order": "antiferromagnetic"}, "notes_on_the_results": {"notes": ["The plasma frequency is 2.87 eV in the ab plane and 1.67 along c, with a root mean square of 2.53. On their own k-mesh, these sums have 0.29 states per eV and atom at the Fermi level.", "The resistivity times λ is 23.2 × 10⁻¹⁶ Ω m² in the ab plane and 63.5 along c, with a harmonic mean of 29.5.", "The remaining notes are on the crystal's structure and ground state.", "In its magnetic order, a distortion strains the crystal by up to 0.8% and shifts atoms by up to 0.09 Å, which is averaged out in the structure that is given."]}, "run_times": {"this_property": ["r²SCAN single point with band energies, 5 runs (16 atoms, 648 k-points, spin-polarised): from 40 s (bands at 80 k-points) to 2.0 min (bands at 196 k-points) on 16 vCPUs, summing to 7.5 min.", "BoltzTraP2, band interpolation and Boltzmann transport, 3 runs (16 atoms, 12 bands): from 4 s (80 irreducible k-points) to 6 s (462 irreducible k-points) on 4 vCPUs (AMD EPYC), summing to 15 s.", "Together these used 2.0 vCPU-hours."]}}